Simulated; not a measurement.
{"formula": "SrCu2Al2", "space_group": "I4/mmm", "property": "electric field gradients and quadrupole couplings", "method": {"name": "r²SCAN", "program": "dft", "known_error": "In our tests on 74 crystals, 83 quadrupole couplings of various elements lay typically 10% from the measured ones, and within 25% four times in five, though small ones can be far off."}, "notes": ["The gradients are for atoms at rest. Vzz is the tensor's principal value of largest size. A coupling is the size of eQVzz/h, for the isotope's tabulated quadrupole moment Q (Stone, IAEA, INDC(NDS)-0833, 2021)."], "caution": "Some of these results are doubtful; see the notes after them.", "structure": {"cell": {"a": 4.178, "c": 10.954}, "sites": [["Sr", "2a", 0, 0, 0], ["Cu", "4e", 0, 0, 0.3774], ["Al", "4d", 0, 0.5, 0.25]], "relaxed_in": "r²SCAN", "starting_structure": "a calculated one from the Open Quantum Materials Database"}, "values": {"sites": {"Sr": {"Vzz_1e21_V_per_m2": 2.36, "asymmetry": 0.0, "isotope": "87Sr", "quadrupole_coupling_size_MHz": 17.4, "highest_NQR_line_MHz": 2.9}, "Cu": {"Vzz_1e21_V_per_m2": -0.42, "asymmetry": 0.0, "Vzz_axis": "along c (towards a neighbouring Cu)", "isotope": "63Cu", "quadrupole_coupling_size_MHz": 2.26, "highest_NQR_line_MHz": 1.13}, "Al": {"Vzz_1e21_V_per_m2": -0.57, "asymmetry": 0.0, "isotope": "27Al", "quadrupole_coupling_size_MHz": 2.0, "highest_NQR_line_MHz": 0.601}}}, "ground_state": {"method": "r²SCAN", "program": "dft", "energy_above_hull_meV_per_atom": 69, "magnetic_order": "none"}, "notes_on_the_results": {"notes": ["By Löwdin's projections, Cu's d orbitals hold 9.73 electrons, and dxy + dx²−y² − (dxz + dyz)/2 − dz² is −0.02, with z along the axis of Vzz. These counts move charge from anions to cations, so they compare only between sites with like neighbours, and to about 0.03 electron. A positive imbalance makes Vzz more positive, but uneven p orbitals, which aren't counted, often outweigh it.", "At Sr and Al, a coarser mesh of k-points may change the gradient by up to a quarter, or by 0.04 × 10²¹ V/m² where it is small.", "The remaining notes are on the crystal's structure and ground state.", "Learned potentials relaxed some other structures of this formula and put them higher, and DFT didn't calculate them, so one may still be lower."]}, "run_times": {"this_property": ["r²SCAN single point with electric field gradients, 2 runs (5 atoms): 10 s (1,944 k-points) and 20 s (4,000 k-points) on 4 vCPUs (AMD EPYC).", "r²SCAN single point (5 atoms, 864 k-points): 10 s on 4 vCPUs (AMD EPYC).", "Together these used 2.7 vCPU-minutes."]}}